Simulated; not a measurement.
{"material": "amorphous SiO₂/largely crystalline HfO₂ with an oxide layer of 75% Sc and 25% Ba", "family": "dipole layers between amorphous silica and largely crystalline hafnia", "design": {"dopant": "Ba", "codopant": "Sc", "share": 75}, "added_cations_1e14_per_cm2": {"Ba": 1.81, "Sc": 5.44}, "method": "Learned potentials made this structure. NEP89 quenched the two films, and PET-MAD relaxed them, and then, with every mass set to 25 u, melted the middle of the stack at 5000 K, held it at 3200 K for 4.5 ps, cooled it to 1400 K in 9 ps and then to 100 K, and relaxed it. r²SCAN at 500 eV (PAW, Γ point, dipole correction) then relaxed it for up to 12 steps, towards 0.12 eV/Å. Atoms tagged 0 stayed where the potentials put them, and those tagged 2 moved as one body. The undoped stacks' and crystalline oxides' values were calculated beforehand in the DFT code, with the same PAW files. A threshold shift is the vacuum step of a blank, which is the same stack with a layer of HfO₂, less this stack's.", "check_against_measurements": "This method missed its check: for six elements, differences between mean shifts were 0.32 V off, where 0.25 was allowed and predicting no change gives 0.44. That supports a large change's direction, and not its size. The other quantities are unchecked. No measured shift was compared for Ba. Measured with Sc alone, in other stacks: −0.05 V for a whole film of its oxide, with fixed charge taken out (Adachi et al., ECS Transactions 11(4), 157, 2007).", "limits": "There is no silicon channel, gate metal or fixed charge, and the layer was put at the interface by hand. The potentials have no explicit long-range electrostatics. PET-MAD's energies favour large dipoles more than r²SCAN's do, so it probably exaggerates differences between layers. The slab's free faces can set its gap. The melt's height is fixed by an assumed volume for each oxide, which the added thickness mostly repeats.", "note": "This is one small glass. Its step scatters from glass to glass by 0.6 to 1.2 V, depending on the layer, so only the mean of many is a prediction. A state's shares are as the DFT code divides it among the atoms, and another division would give other shares.", "zero_of_the_shifts": "The blank only adds HfO₂ to HfO₂, which should shift nothing, yet its vacuum step lies 0.26 ± 0.05 V from that of the stack with no layer, for an unknown cause. So the zero of these shifts is unsure by about that much, and those from the blank were mostly more negative than the measured ones.", "threshold_shift_of_all_cells_V": {"mean": -0.555, "standard_error": 0.081, "cells": 128, "mean_from_the_stack_with_no_layer": -0.291}, "r2SCAN": {"vacuum_step_hafnia_less_silica_eV": -1.976, "slab_gap_eV": 4.21, "highest_filled_state_shares": {"Si": 0.03, "O": 0.92, "Hf": 0.0, "Sc": 0.0, "Ba": 0.05}, "lowest_empty_state_shares": {"Si": 0.0, "O": 0.4, "Hf": 0.52, "Sc": 0.07, "Ba": 0.01}, "threshold_shift_V": 0.283, "largest_force_left_eV_per_angstrom": 0.102, "dopants": {"Ba": {"effective_coordination_number": 5.73, "oxygen_bond_angstrom": 2.709, "share_of_its_oxygens_on_Si": 0.92, "share_of_its_oxygens_on_Hf": 0.08}, "Sc": {"effective_coordination_number": 4.72, "oxygen_bond_angstrom": 2.061, "share_of_its_oxygens_on_Si": 0.55, "share_of_its_oxygens_on_Hf": 0.41}}, "Si_O_Si_bridges": 40, "oxygens_on_one_Si": 16, "O_O_bonds": 0}, "structure_from_the_learned_potentials": {"cell_angstrom": [10.5, 10.5, 29.0], "elements": "Si O O O O O Si O O O O O Si Si O Si O O O Si O O O Si O Si Si Si O O Si Si O Si Si Si O O O Si Si O Si O O Si O O O O O Si O Si O O O O Si O Si O Si O O O O O O O O O O O O O O O Hf Hf O O O O O Hf Hf Hf Hf O O O O O O O Hf O Hf Hf O Hf O Hf Hf O O O O O Hf O O O O O O Hf O O O Hf O O Hf Hf O Hf O O Hf O Hf Hf O Hf O O O O O O Hf Hf O O O O O Sc Sc O O O Sc Ba O Ba Sc O Sc O Sc", "tags": "1101111100111111100001001000011101100010000010000010101010100010111001111112221212212121112122112122222122211121121221121211111222122122111222111111111111111111111", "positions_angstrom": [[0.696, 2.412, 11.488], [1.736, 10.481, 18.347], [5.498, 1.942, 7.805], [7.969, 8.685, 11.234], [5.614, 9.155, 12.186], [6.058, 6.737, 11.206], [1.822, 6.165, 9.298], [2.147, 5.549, 16.253], [8.62, 5.064, 6.705], [3.021, 6.167, 8.011], [6.872, 2.456, 13.468], [8.964, 4.237, 11.321], [6.385, 8.268, 10.981], [0.205, 1.812, 14.42], [5.317, 8.159, 14.677], [9.102, 7.865, 12.098], [9.797, 6.688, 11.243], [2.45, 4.68, 5.802], [6.457, 4.384, 8.034], [3.416, 8.642, 6.266], [3.221, 0.674, 7.445], [8.392, 5.792, 9.187], [1.993, 8.897, 7.062], [6.089, 3.212, 6.983], [0.592, 0.297, 14.548], [8.752, 9.887, 7.327], [2.376, 6.126, 6.496], [6.188, 8.374, 7.817], [5.011, 3.895, 5.979], [3.866, 1.432, 9.866], [2.731, 10.148, 17.055], [5.368, 1.858, 13.723], [9.232, 0.253, 6.028], [9.521, 5.395, 10.29], [2.575, 4.753, 11.758], [0.744, 7.982, 7.589], [3.233, 3.182, 7.798], [9.786, 8.64, 7.5], [1.129, 7.626, 9.124], [7.53, 5.58, 7.821], [8.826, 3.444, 6.606], [0.48, 1.343, 7.645], [0.002, 1.269, 6.086], [3.533, 9.895, 5.236], [3.207, 9.285, 13.437], [3.462, 3.5, 6.198], [7.404, 2.807, 6.135], [4.726, 8.61, 7.199], [8.807, 0.345, 8.646], [3.287, 2.171, 5.292], [8.232, 7.324, 13.399], [3.953, 1.818, 8.347], [10.236, 2.087, 12.799], [2.821, 0.724, 5.839], [4.469, 2.966, 14.502], [9.991, 2.781, 5.679], [3.69, 3.667, 11.258], [9.069, 2.975, 8.148], [4.796, 9.324, 13.619], [6.768, 6.92, 7.399], [9.789, 1.638, 8.706], [0.836, 6.633, 6.658], [3.581, 2.045, 11.308], [7.237, 9.408, 7.153], [2.072, 1.58, 11.722], [0.48, 5.18, 9.439], [1.149, 3.956, 11.697], [3.229, 7.18, 5.585], [1.272, 0.677, 5.325], [2.943, 5.165, 13.278], [9.314, 2.191, 15.146], [6.078, 8.677, 9.421], [1.168, 3.647, 17.853], [1.13, 5.263, 19.844], [8.903, 2.058, 20.16], [10.113, 5.344, 23.715], [2.056, 5.349, 23.754], [7.624, 3.601, 21.946], [2.358, 2.048, 18.315], [0.908, 0.094, 23.335], [9.021, 8.866, 20.096], [10.15, 3.593, 21.758], [2.057, 8.843, 23.754], [6.817, 7.556, 18.557], [4.857, 5.355, 23.696], [0.158, 10.457, 19.708], [3.488, 8.848, 22.22], [10.348, 3.696, 19.611], [2.624, 5.304, 18.349], [4.321, 8.784, 20.097], [4.859, 1.855, 23.698], [0.073, 7.685, 14.916], [10.15, 7.095, 21.758], [4.899, 7.1, 21.738], [2.722, 1.201, 16.511], [7.023, 5.936, 16.351], [8.741, 5.351, 22.242], [1.878, 7.164, 18.447], [8.74, 1.851, 22.242], [0.908, 7.096, 23.337], [7.626, 7.103, 21.947], [6.149, 0.103, 23.33], [4.858, 8.853, 23.694], [0.98, 7.28, 16.619], [0.909, 3.595, 23.337], [2.37, 0.095, 21.936], [4.898, 3.598, 21.741], [0.923, 1.914, 19.787], [10.116, 8.132, 17.949], [3.823, 5.333, 20.074], [6.15, 3.602, 23.329], [9.035, 5.406, 19.839], [6.199, 1.819, 19.93], [7.298, 5.353, 23.759], [3.694, 1.696, 19.887], [2.372, 3.598, 21.939], [10.113, 8.852, 23.714], [8.253, 9.018, 18.143], [9.791, 5.823, 16.886], [2.059, 1.845, 23.754], [3.786, 3.57, 18.086], [6.15, 7.103, 23.326], [6.352, 5.252, 19.704], [2.145, 8.944, 16.133], [5.148, 6.961, 19.617], [7.723, 5.17, 18.177], [6.75, 10.418, 18.451], [3.489, 1.848, 22.222], [7.3, 1.854, 23.764], [7.622, 0.105, 21.948], [5.19, 3.555, 19.582], [7.297, 8.854, 23.76], [3.488, 5.35, 22.222], [4.991, 0.072, 19.511], [2.369, 7.098, 21.935], [8.74, 8.854, 22.24], [1.136, 8.866, 20.348], [9.269, 0.331, 18.148], [4.42, 6.574, 17.792], [4.897, 0.101, 21.741], [10.117, 1.845, 23.71], [10.148, 0.092, 21.755], [0.256, 7.253, 19.754], [7.76, 1.766, 18.611], [7.796, 8.518, 16.219], [10.204, 8.943, 12.598], [2.612, 5.984, 10.71], [6.618, 3.431, 18.033], [5.437, 0.279, 14.284], [5.866, 7.555, 16.563], [8.735, 6.691, 15.238], [4.696, 1.509, 12.283], [9.042, 4.771, 14.533], [9.056, 3.469, 17.923], [1.268, 9.077, 13.906], [8.131, 10.105, 14.134], [1.173, 3.049, 14.869], [5.773, 5.729, 13.241], [8.616, 3.462, 13.154], [4.218, 9.951, 17.688], [10.122, 3.955, 16.173], [10.424, 1.924, 10.173], [2.87, 4.077, 14.953]]}, "structure_after_r2SCAN": {"cell_angstrom": [10.5, 10.5, 29.0], "elements": "Si O O O O O Si O O O O O Si Si O Si O O O Si O O O Si O Si Si Si O O Si Si O Si Si Si O O O Si Si O Si O O Si O O O O O Si O Si O O O O Si O Si O Si O O O O O O O O O O O O O O O Hf Hf O O O O O Hf Hf Hf Hf O O O O O O O Hf O Hf Hf O Hf O Hf Hf O O O O O Hf O O O O O O Hf O O O Hf O O Hf Hf O Hf O O Hf O Hf Hf O Hf O O O O O O Hf Hf O O O O O Sc Sc O O O Sc Ba O Ba Sc O Sc O Sc", "tags": "1101111100111111100001001000011101100010000010000010101010100010111001111112221212212121112122112122222122211121121221121211111222122122111222111111111111111111111", "positions_angstrom": [[0.811, 2.361, 11.429], [2.116, 10.53, 17.992], [5.498, 1.942, 7.805], [8.183, 8.623, 10.962], [5.95, 9.261, 12.082], [6.199, 6.758, 11.215], [1.844, 6.15, 9.27], [2.487, 5.557, 15.973], [8.62, 5.064, 6.705], [3.021, 6.167, 8.011], [7.132, 2.328, 13.318], [9.064, 4.162, 11.184], [6.574, 8.26, 10.899], [0.389, 1.752, 14.315], [5.524, 8.134, 14.462], [9.332, 7.876, 11.861], [9.974, 6.594, 11.145], [2.45, 4.68, 5.802], [6.457, 4.384, 8.034], [3.416, 8.642, 6.266], [3.221, 0.674, 7.445], [8.424, 5.799, 9.164], [1.993, 8.897, 7.062], [6.089, 3.212, 6.983], [0.747, 0.229, 14.396], [8.752, 9.887, 7.327], [2.376, 6.126, 6.496], [6.188, 8.374, 7.817], [5.011, 3.895, 5.979], [3.906, 1.327, 9.837], [3.111, 10.211, 16.703], [5.611, 1.828, 13.614], [9.232, 0.253, 6.028], [9.606, 5.338, 10.18], [2.671, 4.692, 11.677], [0.744, 7.982, 7.589], [3.233, 3.182, 7.798], [9.786, 8.64, 7.5], [1.132, 7.605, 9.119], [7.53, 5.58, 7.821], [8.826, 3.444, 6.606], [0.48, 1.343, 7.645], [0.002, 1.269, 6.086], [3.533, 9.895, 5.236], [3.464, 9.309, 13.152], [3.462, 3.5, 6.198], [7.404, 2.807, 6.135], [4.726, 8.61, 7.199], [8.807, 0.345, 8.646], [3.287, 2.171, 5.292], [8.483, 7.432, 13.202], [3.953, 1.818, 8.347], [10.337, 2.011, 12.717], [2.821, 0.724, 5.839], [4.841, 3.001, 14.414], [9.991, 2.781, 5.679], [3.742, 3.613, 11.082], [9.069, 2.975, 8.148], [5.032, 9.339, 13.448], [6.768, 6.92, 7.399], [9.789, 1.638, 8.706], [0.836, 6.633, 6.658], [3.677, 2.0, 11.258], [7.237, 9.408, 7.153], [2.18, 1.534, 11.725], [0.544, 5.11, 9.323], [1.235, 3.909, 11.642], [3.229, 7.18, 5.585], [1.272, 0.677, 5.325], [3.143, 5.034, 13.18], [9.558, 2.206, 15.099], [6.09, 8.673, 9.404], [1.561, 3.661, 17.538], [1.545, 5.29, 19.526], [9.339, 2.056, 19.817], [10.561, 5.364, 23.376], [2.504, 5.37, 23.415], [8.072, 3.622, 21.607], [2.765, 2.081, 18.001], [1.356, 0.115, 22.996], [9.445, 8.879, 19.756], [10.598, 3.614, 21.419], [2.505, 8.864, 23.415], [7.24, 7.585, 18.259], [5.305, 5.376, 23.357], [0.569, 10.493, 19.366], [3.936, 8.869, 21.881], [10.765, 3.718, 19.295], [3.018, 5.348, 18.047], [4.755, 8.817, 19.757], [5.307, 1.876, 23.359], [0.47, 7.63, 14.564], [10.598, 7.116, 21.419], [5.346, 7.121, 21.398], [3.084, 1.265, 16.157], [7.364, 5.973, 16.046], [9.189, 5.372, 21.903], [2.28, 7.195, 18.113], [9.188, 1.872, 21.903], [1.356, 7.117, 22.998], [8.074, 7.124, 21.608], [6.597, 0.124, 22.991], [5.305, 8.873, 23.355], [1.386, 7.331, 16.286], [1.357, 3.616, 22.998], [2.818, 0.116, 21.597], [5.346, 3.619, 21.402], [1.364, 1.941, 19.482], [10.537, 8.195, 17.6], [4.248, 5.353, 19.743], [6.598, 3.623, 22.99], [9.452, 5.431, 19.546], [6.631, 1.857, 19.582], [7.745, 5.374, 23.42], [4.133, 1.738, 19.544], [2.82, 3.619, 21.6], [10.561, 8.872, 23.375], [8.672, 9.054, 17.807], [10.125, 5.882, 16.635], [2.507, 1.865, 23.415], [4.178, 3.611, 17.725], [6.598, 7.124, 22.987], [6.768, 5.277, 19.383], [2.521, 8.992, 15.806], [5.57, 6.987, 19.298], [8.128, 5.223, 17.86], [7.162, 10.445, 18.109], [3.937, 1.869, 21.883], [7.748, 1.875, 23.425], [8.07, 0.125, 21.609], [5.609, 3.582, 19.219], [7.745, 8.875, 23.421], [3.936, 5.371, 21.883], [5.42, 0.107, 19.169], [2.817, 7.119, 21.596], [9.188, 8.875, 21.902], [1.549, 8.898, 20.0], [9.677, 0.36, 17.819], [4.817, 6.622, 17.485], [5.345, 0.122, 21.402], [10.565, 1.866, 23.372], [10.596, 0.112, 21.416], [0.659, 7.29, 19.411], [8.182, 1.804, 18.264], [8.158, 8.554, 15.911], [10.446, 8.981, 12.27], [2.63, 5.964, 10.684], [7.018, 3.476, 17.687], [5.623, 0.263, 14.187], [6.246, 7.613, 16.291], [9.083, 6.727, 14.957], [4.837, 1.542, 12.218], [9.359, 4.785, 14.311], [9.448, 3.523, 17.65], [1.506, 9.103, 13.563], [8.339, 10.154, 13.779], [1.421, 2.974, 14.64], [5.927, 5.672, 13.21], [8.803, 3.441, 13.018], [4.593, 10.04, 17.363], [10.467, 4.007, 15.909], [10.499, 1.888, 10.141], [3.154, 3.932, 14.857]]}, "run_times": ["melt and quench of 2 cells with the learned potential PET-MAD, 64 runs (163 atoms): 2,089 to 5,390 s each on 4 vCPUs (AMD EPYC, Intel Xeon).", "r²SCAN relaxation, 128 runs (163 atoms): 116 to 1,160 s each on 16 vCPUs (AMD EPYC, Intel Xeon).", "HSE06 single point, 4 runs (163 atoms): 442 to 1,558 s each on 16 vCPUs (AMD EPYC, Intel Xeon)."]}